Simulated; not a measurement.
{"formula": "SrCoZn3", "space_group": "Pm-3m", "property": "Bader charges", "method": {"name": "r²SCAN, with Bader's analysis of the density", "program": "our DFT code", "known_error": "In our tests on over 100 crystals, our DFT code's and VASP's mean charges of an element differed by 0.01 e in the median, and by about 0.3 e at most, in perchlorates, where our DFT code's match a calculation with all the electrons."}, "notes": ["A Bader charge is not an oxidation state: in a salt it's usually smaller, and in an alloy it also counts how the atoms share the space.", "Our own script averages the atoms' charges, and gives any maximum of the density on a bond between two like atoms of a non-metal or metalloid to those atoms.", "Electrons between the atoms, as in an electride, count as an atom's unless the density has a maximum there.", "The remaining notes are on the crystal's structure and ground state.", "r²SCAN puts the magnetic metals Cr, Fe and Co too low in energy beside many of their compounds, so one that has been made can seem unstable, most of all where that element is among its competing phases."], "caution": "The crystal's structure or ground state is in some doubt; see the notes after the results.", "values": {"mean_charges_e": {"Sr": 1.39, "Co": -0.6, "Zn": -0.26}, "mean_basin_volumes_Å3": {"Sr": 19.6, "Co": 16.2, "Zn": 21.2}}, "structure": {"cell": {"a": 4.634}, "sites": [["Sr", "1a", 0, 0, 0], ["Co", "1b", 0.5, 0.5, 0.5], ["Zn", "3c", 0, 0.5, 0.5]], "relaxed_in": "r²SCAN", "starting_structure": "a calculated one from the Alexandria database"}, "ground_state": {"method": "r²SCAN", "program": "our DFT code", "energy_above_hull_meV_per_atom": 126, "magnetic_order": "antiferromagnetic"}, "notes_on_the_results": {"notes": ["The remaining notes are on the crystal's structure and ground state.", "Only some starts reach its moments, and DFT often gives such a metal moments that the real one lacks, so this one's may not be real."]}, "run_times": {"this_property": ["Our DFT code, r²SCAN single point with Bader charges (10 atoms, 432 k-points, spin-polarised): 40 s on 4 vCPUs (AMD EPYC)."]}}